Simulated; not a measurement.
{"formula": "Na2Ta4O11", "space_group": "R-3c", "property": "point defect", "of": {"defect": "Ti on Ta's site", "site": ["Ta", "18e", 0.3633, 0, 0.25]}, "method": {"name": "HSE06 supercell at one k-point, with the atoms held where r²SCAN left them after a search in PBEsol, and corrected for its size", "program": "VASP 6.6.1, with our DFT code for the band gap and the permittivities, and pydefect 0.10.1 for the correction"}, "notes": ["Where Ti has a partly filled d or f shell, its levels are less sure, since its structures and spins come from semilocal functionals, and a hybrid too can misplace such a shell.", "Only the nearest neighbours are listed, so longer bonds may be left out.", "In such a compound of Ta, HSE06's gap may be too wide as well as too narrow, and the levels' depths err with it.", "The remaining notes are on the crystal's structure and ground state.", "In a wide-gap oxide of Ti, V, Nb, Ta, Mo or W, the gap in r²SCAN is typically 0 to 15% below the measured edge of absorption, by our tests.", "With spin–orbit coupling a gap in r²SCAN is usually too narrow, so it needn't be nearer the real one than the gap without."], "caution": "Some of these results are doubtful; see the notes after them.", "values": {"host_band_gap_eV": 5.01, "stable_charges": null, "transition_levels": [{"charges": "+2/-1", "above_valence_band_eV": null, "below_conduction_band_eV": null}, {"charges": "-1/-2", "above_valence_band_eV": 4.45, "below_conduction_band_eV": 0.56}]}, "structure": {"cell": {"a": 6.212, "c": 36.685}, "sites": [["Na", "12c", 0, 0, 0.1655], ["Ta", "6b", 0, 0, 0], ["Ta", "18e", 0.3633, 0, 0.25], ["O", "12c", 0, 0, 0.0939], ["O", "18e", 0.752, 0, 0.25], ["O", "36f", 0.0319, 0.2775, 0.5307]], "relaxed_in": "r²SCAN", "starting_structure": "a measured one from the Crystallography Open Database"}, "ground_state": {"method": "r²SCAN", "program": "our DFT code", "energy_above_hull_meV_per_atom": 0, "magnetic_order": "none"}, "notes_on_the_results": {"notes": ["Charges from +3 to −2 were calculated, in a supercell of 102 atoms whose images lie 10.8 Å apart. There, at one mean-value k-point, away from Γ, VASP relaxed 18 defect structures with PBEsol, and then, with r²SCAN, the best at each charge that the defect held. A relaxation stops, often at its first step in the second functional, once it is predicted to gain under 4 meV more in the first or 8 meV in the second, and that gain is counted. One that runs out of steps may have up to 50 meV left. The size correction (after Kumagai and Oba) uses a static permittivity of 43 to 75 by axis. Of two sites it is on the one that is lowest at a charge of −1, by 0.22 eV in PBEsol. Its other charges were started only there, and on another site its levels may differ.", "VASP then ran HSE06 on seven of the defect's structures and on the perfect cell, with the atoms held. Those are the states that were stable in r²SCAN or might become so, with any other spin that lay lowest in PBEsol but that neither of the two could hold, and the hybrid hasn't tested any other charge. The valence-band top is the perfect cell's highest level, moved by r²SCAN's step from its k-point to the true top, and the gap of 5.0 eV is HSE06's by our DFT code. These values leave out spin–orbit coupling, which narrows the ground state's gap by 0.13 eV.", "The study in r²SCAN has these doubts. The energy at a charge of +3 turns on whether one of its orbitals shifts with a band edge from r²SCAN to HSE06, so neither that nor its levels are settled. The closed shell at a charge of +1 came out unstable beside a stable open one, from whose structure it wasn't started. So a lower form or spin of it may have been missed, and its energy and levels aren't settled. Whether a charge more positive than +2 is stable isn't known, since that turns on an energy that this method can't give. The hybrid ran only on its structures, so a level beside a charge of +1 isn't settled here either.", "As the Fermi level rises through the gap, the defect's charge seems to go from +2 to −1, then −2. (+2/−1) isn't settled, and came out 1.22 eV above the valence-band top and 3.80 eV below the conduction-band bottom. It takes more than one electron at once (negative U), and there the charge +1 lies 0.07 eV higher and 0 lies 0.28 eV higher. (−1/−2) lies 4.45 eV above the valence-band top and 0.56 eV below the conduction-band bottom.", "Counting from the valence-band top, the study from r²SCAN's energies, in the same gap, has (+3/+2) at 0.07 eV; (+2/−1) at 1.14 eV; (−1/−2) at 4.57 eV. Not all of that study's levels are settled.", "At a charge of −1, it has 6 O at 1.89 to 2.05 Å, where Ta had 6 O at 1.96 to 2.02 Å. At a charge of −2, with one unpaired electron and 82% of the atoms' spin on one Ti, it has 6 O at 1.94 to 2.05 Å, where Ta had 6 O at 1.96 to 2.02 Å. At a charge of +2, with one unpaired electron and 87% of the atoms' spin on two O, it has 6 O at 1.80 to 2.15 Å, where Ta had 6 O at 1.96 to 2.02 Å (of which 1 O is now 2.20 Å away), and lies 0.3 Å off the site, and one O atom has moved 1.6 Å off its site, and two O have formed a bond of 1.36 Å.", "At a charge of +2, HSE06 leaves a force of 1.6 eV/Å, net of any in the perfect cell, on an atom, so that state might gain up to some tenths of an eV by relaxing.", "The remaining notes are on the crystal's structure and ground state.", "The ground state's band edges weren't searched for again with spin–orbit coupling, so its gap with that may be too wide."], "on_the_method": {"known_error": "Only two deep acceptors' levels were checked, which were 0.06 and 0.13 eV deeper than measured."}}, "run_times": {"this_property": ["Our DFT code, r²SCAN single point (34 atoms, 32 k-points): 26 s on 4 vCPUs (Intel Xeon).", "Our DFT code, HSE06 single point (34 atoms, 16 k-points): 34 s on 16 vCPUs (AMD EPYC).", "Our DFT code, r²SCAN single point with band energies (34 atoms, 50 k-points, bands at 4 k-points): 13 s on 4 vCPUs (AMD EPYC).", "Our DFT code, r²SCAN DFPT Γ-point phonons, permittivity and Born charges with their ground state (34 atoms, 32 k-points, further k-points of its own for the field's response): 93 s on 16 vCPUs (AMD EPYC).", "pydefect, finite-size charge corrections, 34 runs: 2 to 4 s each on 4 vCPUs, summing to 79 s.", "Its runs, timed or not, include those on the perfect crystal, and the semilocal search for the defect's structures."]}}